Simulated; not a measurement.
{"formula": "Li2TlAsBr6", "space_group": "R-3", "property": "refractive index and optical absorption", "method": {"name": "r²SCAN+rVV10 by independent particles, moved to HSE06's gap, without excitons, local fields, phonons or spin–orbit coupling", "program": "dft", "known_error": "In our tests on 54 crystals with direct gaps over 1.2 eV, it missed the refractive index measured below the gap by 3% on average, while Abbe numbers were about a quarter too high, and absorption near the edge was often only half the measured."}, "notes": ["The onsets share the error of HSE06's gap. In our tests on ten halides of Tl or Pb, HSE06 without spin–orbit coupling missed the measured gap by 0.3 eV on average, either way.", "In our tests on five halides of Tl or Pb, HSE06's gap with the coupling was 0.4 to 1.0 eV narrower than the measured one.", "The remaining notes are on the crystal's structure and ground state.", "Without spin–orbit coupling, the gap in r²SCAN+rVV10 of a halide of Tl or Pb is typically about 10% too narrow.", "With spin–orbit coupling a gap in r²SCAN+rVV10 is usually too narrow, so it needn't be nearer the real one than the gap without."], "caution": "Some of these results are doubtful; see the notes after them.", "structure": {"cell": {"a": 6.706, "c": 23.066}, "sites": [["Li", "6c", 0, 0, 0.1683], ["Tl", "3a", 0, 0, 0], ["As", "3b", 0, 0, 0.5], ["Br", "18f", 0.0067, 0.3279, 0.4342]], "relaxed_in": "r²SCAN+rVV10", "starting_structure": "a calculated one from the Alexandria database"}, "values": {"refractive_index_at_long_wavelengths": 2.18, "electronic_permittivity": 4.73, "refractive_index_at_589_nm": 2.33, "refractive_index_at_589_nm_by_polarisation": {"across c": 2.31, "along c": 2.36}, "birefringence_at_long_wavelengths": 0.039, "birefringence_at_589_nm": 0.045, "abbe_number": 9.1, "onset_of_direct_absorption_at_1_per_μm_eV": 3.09, "onset_above_band_gap_eV": 0.13, "onset_of_direct_absorption_at_10_per_μm_eV": 3.41, "direct_absorption_at_589_nm_per_μm": 0, "efficiency_of_an_ideal_solar_cell_0.5_μm_thick_by_direct_absorption_percent": 3.3}, "ground_state": {"method": "r²SCAN+rVV10", "program": "dft", "energy_above_hull_meV_per_atom": 38, "magnetic_order": "none"}, "notes_on_the_results": {"notes": ["Every transition is moved up by 0.45 eV, which makes the least direct gap 3.08 eV, as in HSE06. The band gap in HSE06 is 2.96 eV, and without phonons nothing is absorbed between the two.", "The transition across r²SCAN+rVV10's least direct gap, at Γ, is allowed: its Kane energy 2|p|²/m is 3.28 eV, as a mean over polarisations (4.9 across c and 0.00 along c). That is summed over the 2 transitions within about 0.03 eV of the lowest. Another strong transition lies only 0.05 eV higher, and isn't counted.", "The polarisations' onsets lie close together: their spread, from where one reaches 1 per μm to where all do, is 0.05 eV.", "Up to 10 eV, the mean ε₂, smoothed by 0.1 eV, has peaks of 7.6 at 4.1 eV, 7.4 at 5.1 eV, 3.5 at 6.9 eV and 5.1 at 9.5 eV.", "Sunlight (AM1.5G) offers 2.1 mA/cm² above the band gap of 2.96 eV, of which a film 500 nm thick on a mirror, with no reflection at its front, absorbs 1.4 by direct transitions. With only the radiative loss of a perfect absorber with that gap, a film's efficiency would be 3.3%.", "Spin–orbit coupling, which is left out, narrows the least direct gap by 0.35 eV, and may move the onsets by as much. The Abbe number would be lower, with the edge so near to blue light. A solar cell's efficiency could be far from this one."]}, "run_times": {"this_property": ["HSE06 single point (10 atoms, 36 k-points): 10 s on 16 vCPUs (Intel Xeon).", "r²SCAN+rVV10 single point with independent-particle optics (10 atoms, 81 k-points, 91 bands, k·p interpolation between the k-points): 50 s on 4 vCPUs (Intel Xeon).", "r²SCAN+rVV10 single point with independent-particle optics (10 atoms, 81 k-points, 1 k-point for the optics, 23 empty bands): 42 s on 4 vCPUs (Intel Xeon).", "Together these used 8.8 vCPU-minutes."]}}